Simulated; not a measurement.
{"formula": "Rb3Sr2NpO6", "space_group": "C2/m", "property": "relaxed structure and formation energy", "method": {"name": "r²SCAN+U (U = 1 eV on Np)", "program": "dft", "known_error": "On 18 oxides and halides of Np and Pu in our tests, each left out of the fit of its elements' energies, it missed measured formation enthalpies by 0.04 eV per atom on average, but, partly against estimated enthalpies, it put some halides 0.05 to 0.27 too low."}, "notes": ["A learned potential took the relaxation's first steps, and DFT finished it. No distortion of lower symmetry was looked for, except any that an order of spins or orbitals brings, so the crystal may be unstable against one.", "The values with spin–orbit coupling rest on a further run, with no atom moved and the spins started along c. All the others leave it out.", "The hull is built from a list of measured and predicted phases of these elements, in the same method. Most of those were relaxed by a learned potential and then loosely by DFT, which in a few left the potential's cell as it was.", "The energies of the metals with a U, and of O₂, F₂ and Cl₂, each have a shift that is fitted to measured formation enthalpies.", "A label such as Rb1 counts that element's sites, in the structure's order.", "The formation energy is relative to bcc Rb, fcc Sr (ferromagnetic in r²SCAN, unlike the real metal; the moments lower that metal by about 8 meV per Sr atom), Np's fitted energy and O₂'s fitted energy.", "Our list of phases has no other structure of this formula, so none was compared.", "The moments on neptunium are the spins alone, without the orbital moment, which opposes the spin and is usually as large or larger. The real moments on neptunium, and their order, may be quite different, or they may vanish.", "Neptunium has no stable isotope, so this crystal is radioactive.", "The formation energy isn't corrected for spin–orbit coupling.", "In our tests on NpO₂ and PuO₂, the gap in r²SCAN+U was 0.9 to 1.4 eV too narrow (against the measured gaps in McCleskey et al., J. Appl. Phys. 113, 013515, 2013).", "With spin–orbit coupling a gap in r²SCAN+U is usually too narrow, so it needn't be nearer the real one than the gap without.", "r²SCAN+U can choose the wrong magnetic order, or give one to a crystal that really has none."], "caution": "Some of these results are doubtful; see the notes after them.", "structure": {"cell": {"a": 6.339, "b": 10.903, "c": 6.808, "beta": 107.82}, "sites": [["Rb", "2a", 0, 0, 0], ["Rb", "4g", 0, 0.3308, 0], ["Sr", "4h", 0, 0.1661, 0.5], ["Np", "2d", 0, 0.5, 0.5], ["O", "4i", 0.2694, 0, 0.684], ["O", "8j", 0.2069, 0.3558, 0.6822]], "relaxed_in": "r²SCAN+U (U = 1 eV on Np)", "before_relaxation": {"source": "a calculated one from the Alexandria database", "space_group": "C2/m", "cell": {"a": 6.371, "b": 11.023, "c": 6.884, "beta": 107.98}, "sites": [["Rb", "2a", 0, 0, 0], ["Rb", "4g", 0, 0.3322, 0], ["Sr", "4h", 0, 0.1666, 0.5], ["Np", "2d", 0, 0.5, 0.5], ["O", "4i", 0.2725, 0, 0.6828], ["O", "8j", 0.205, 0.3557, 0.6817]]}}, "values": {"formation_energy_eV_per_atom": -2.646, "energy_above_hull_meV_per_atom": 0, "band_gap_eV": 1.77, "gap_is_direct": false, "least_direct_gap_eV": 1.85, "density_g_per_cm3": 5.67, "volume_Å3_per_atom": 18.66, "magnetic_order": "ferromagnetic", "kind_of_order_is_decided_in_this_method": false, "net_moment_μB_per_formula_unit": 2.0, "band_gap_with_spin_orbit_eV": 1.59, "dimensions_of_bonding": 3, "is_polar": false, "nearest_neighbours_Å": {"Np–O": 2.18, "Sr–O": 2.54, "Rb–O": 2.85}, "neighbours": {"Rb1": "6 O (4 at 2.85 and 2 at 3.13 Å)", "Rb2": "6 O (4 at 2.87 and 2 at 3.13 Å)", "Sr": "6 O (4 at 2.54 and 2 at 2.56 Å) [SrO₆ octahedron, angles 72 to 101°]", "Np": "6 O (4 at 2.18 and 2 at 2.20 Å) [NpO₆ octahedron, angles 86 to 94°]", "O1": "1 Np at 2.20 Å, 2 Sr at 2.54 Å and 3 Rb (2 at 2.87 and 1 at 3.13 Å)", "O2": "1 Np at 2.18 Å, 2 Sr at 2.54 and 2.56 Å and 3 Rb (1 at 2.85, 1 at 2.87 and 1 at 3.13 Å)"}, "shortest_distances_of_other_pairs_Å": {"Rb–Rb": 3.61, "Sr–Sr": 3.62, "Sr–Np": 3.64, "Rb–Sr": 3.85, "Rb–Np": 3.87}, "lowest_mixture_of_other_formulas": [{"formula": "Rb6NpO6", "space_group": "R-3", "share_of_atoms": 0.542, "formation_energy_eV_per_atom": -2.05, "structure_is_by_analogy": true}, {"formula": "Sr2NpO4", "space_group": "Pbam", "share_of_atoms": 0.292, "formation_energy_eV_per_atom": -3.36, "structure_is_from": "OQMD"}, {"formula": "SrO", "space_group": "Fm-3m", "share_of_atoms": 0.167, "formation_energy_eV_per_atom": -3.05, "structure_is_from": "the Materials Project"}], "energy_above_that_mixture_meV_per_atom": -47}, "notes_on_the_results": {"notes": ["The lowest orders that were compared lie within 1 meV per magnetic atom of each other, so in this method the crystal would order only below about 10 K, if at all, unless other pairs of spins couple more strongly.", "Through its 6 O, Sr shares edges with 3 Sr and 3 Np. Through its 6 O, Np shares edges with 6 Sr. That count leaves out Rb.", "The relaxed crystal is itself among the listed phases, one from Alexandria.", "The magnetic order is undecided, since the lowest states are too close to rank with confidence.", "The gap depends on the order: in r²SCAN+U and on the same k-points, another state, with opposed spins and no net moment, has a gap that is 0.08 eV wider.", "Occupations of the f shells' natural orbitals, out of 1 for each spin, with U = 1 eV on Np: Np, majority 1.00, 0.99, 0.29 × 2, 0.18, 0.11, 0.09 and minority 0.18, 0.17, 0.16, 0.09, 0.08, 0.05, 0.00. These 5f orbitals are found without spin–orbit coupling, which would mix them, so the real states are combinations of them.", "The electrons with a U may settle in several states, and this is the lowest that a search found in this cell.", "The band gap is indirect, from a point near k = (0.53, 0, −0.46) to the zone-boundary point k = (0, 0, 0.5). Both edges of the gap belong to the majority spin. The least direct gap within one spin lies at a point near k = (0.28, 0.67, −0.33). Here k is in the reciprocal axes of the conventional cell."]}, "run_times": {"relaxation_and_ground_state": ["The learned potential PET-OMat, first guess at the structure, which DFT may not use (12 atoms): 10 s on 4 vCPUs (AMD EPYC).", "r²SCAN+U single point, 13 runs: from 10 s (12 atoms, 30 k-points, spin-polarised, light settings) to 68 s (24 atoms, 16 k-points, spin-polarised, light settings) on 4 vCPUs, summing to 5.2 min.", "r²SCAN+U single point, 6 runs (spin-polarised): from 17 s (24 atoms, 18 k-points, light settings) to 52 s (12 atoms, 45 k-points) on 16 vCPUs, summing to 2.9 min.", "r²SCAN+U search for the lowest filling of the orbitals, 2 runs (12 atoms, 18 k-points, spin-polarised, light settings): 11 to 14 s each on 4 vCPUs.", "r²SCAN+U relaxation (12 atoms, 45 k-points, spin-polarised, 9 steps): 88 s on 16 vCPUs (Intel Xeon).", "r²SCAN+U single point with band energies, 3 runs (12 atoms, 192 k-points, spin-polarised): from 27 s (bands at 66 k-points) to 51 s (bands at 11 k-points) on 16 vCPUs, summing to 1.8 min.", "r²SCAN+U single point with band energies (12 atoms, 30 k-points, bands at 18 k-points, spin-polarised): 35 s on 4 vCPUs (Intel Xeon).", "r²SCAN+U+SOC single point with band energies, 2 runs (12 atoms, 30 k-points): 40 s (bands at 18 k-points) and 2.1 min (with a search for the band edges over many further k-points) on 16 vCPUs (AMD EPYC).", "Together these used 2.8 vCPU-hours."]}}